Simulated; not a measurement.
{"formula": "Ag2GeTe2S", "space_group": "Cmc2_1", "property": "second-order optical susceptibility", "method": {"name": "r²SCAN perturbation theory to third order, for the electrons at low frequency with the ions held, on the structure from r²SCAN+rVV10", "program": "The DFT code, with our own scripts for the figures over directions", "known_error": "The error of these figures isn't known, since our tests against measurement counted no such run."}, "notes": ["The response has local fields but no excitons, and keeps r²SCAN's own gap, which is about 0.3 eV on its k-mesh, though a mesh can miss the band edges.", "The values leave out spin–orbit coupling.", "The remaining notes are on the crystal's structure and ground state.", "r²SCAN+rVV10 puts Cu's and Ag's filled d levels too high, so such a compound's gap is typically 0.6 to 1.1 eV too narrow, and can close."], "caution": "Some of these results are doubtful; see the notes after them.", "values": {"powder_d_pm_per_V": null, "largest_d_with_pump_and_harmonic_polarised_alike_pm_per_V": null}, "structure": {"cell": {"a": 13.102, "b": 7.352, "c": 6.824}, "sites": [["Ag", "8b", 0.1386, 0.1679, 0], ["Ge", "4a", 0, 0.355, 0.4977], ["Te", "8b", 0.1633, 0.1932, 0.3988], ["S", "4a", 0, 0.3616, 0.8517]], "relaxed_in": "r²SCAN+rVV10", "starting_structure": "a calculated one from the Alexandria database"}, "ground_state": {"method": "r²SCAN+rVV10", "program": "dft", "energy_above_hull_meV_per_atom": 59, "magnetic_order": "none"}, "notes_on_the_results": {"notes": ["This run failed a check, so its figures are only in these notes, as calculated, and aren't given as values. In r²SCAN+rVV10 the gap is only 0.24 eV, under our limit of 0.3 eV, below which a response of third order may be far off. In r²SCAN+rVV10 the least direct gap is only 0.47 eV, under our limit of 0.7 eV, below which a response of third order depends strongly on the gap, and may not be converged.", "d = χ⁽²⁾/2 in pm/V, with x, y and z along a, b and c: d₃₃ = +533, d₃₁ = −267, d₃₂ = −180, and symmetry gives the rest.", "Kurtz and Perry's root mean square over orientations, as for a powder, is 267 pm/V. With the pump and its harmonic polarised alike, d reaches 533 pm/V, along c.", "The electrons' refractive index at low frequency is 3.477 for light polarised along a, 3.311 along b and 3.580 along c. Miller's ratio, the powder's d over the cube of the mean susceptibility of 11.0, is 0.203 pm/V. The run bounds its own numerical error at 3.33 pm/V in an entry of d."]}, "run_times": {"this_property": ["r²SCAN DFPT Raman tensors and χ⁽²⁾ with their ground state (12 atoms, 36 k-points, 392-point k-mesh for the density and further k-points of its own for the field's response): 64 min on 16 vCPUs (AMD EPYC)."]}}